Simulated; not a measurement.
{"formula": "Sc2Rh5InSi2", "space_group": "P4/mbm", "property": "plasma frequency and Fermi velocity", "method": {"name": "r²SCAN", "program": "The DFT code and BoltzTraP2 26.3.1", "known_error": "In our tests on 28 metals, its plasma frequencies missed the measured ones by 13% in the median and were mostly too high, most of all in the magnets Fe and FeSn, at 1.7 and 2.6 times the measured."}, "notes": ["BoltzTraP2 interpolated the bands from 190 irreducible k-points. The sums over the Fermi surface are at 300 K, without spin–orbit coupling. The plasma frequency is Drude's, unscreened. All electrons are taken to have one mean free path λ, which isn't calculated. Correlations that make electrons heavier are left out."], "caution": "Some of these results are doubtful; see the notes after them.", "values": {"plasma_frequency_eV": 3.36, "rms_fermi_velocity_1e5_m_per_s": 4.21, "resistivity_times_mean_free_path_1e-16_ohm_m2": 21.3, "lowest_plasma_frequency_eV": 1.52, "highest_plasma_frequency_eV": 5.41, "resistivity_times_mean_free_path_along_best_axis_1e-16_ohm_m2": 8.69, "resistivity_times_mean_free_path_along_worst_axis_1e-16_ohm_m2": 77.5}, "structure": {"cell": {"a": 9.497, "c": 3.454}, "sites": [["Sc", "4g", 0.1738, 0.6738, 0], ["Rh", "2c", 0, 0.5, 0.5], ["Rh", "8j", 0.0718, 0.2148, 0.5], ["In", "2a", 0, 0, 0], ["Si", "4g", 0.3755, 0.8755, 0]], "relaxed_in": "r²SCAN", "starting_structure": "a calculated one from the Alexandria database"}, "ground_state": {"method": "r²SCAN", "program": "dft", "energy_above_hull_meV_per_atom": 4, "magnetic_order": "none"}, "notes_on_the_results": {"notes": ["The plasma frequency is 1.52 eV in the ab plane and 5.41 along c, with a root mean square of 3.36. On their own k-mesh, these sums have 0.38 states per eV and atom at the Fermi level.", "The resistivity times λ is 77.5 × 10⁻¹⁶ Ω m² in the ab plane and 8.69 along c, with a harmonic mean of 21.3.", "Its free electrons move almost only along one direction. Such a metal often opens a gap by a Peierls distortion, which needs a larger cell or less symmetry than the relaxation allows."]}, "run_times": {"this_property": ["r²SCAN single point with band energies, 5 runs (20 atoms, 144 k-points): from 16 s (bands at 36 k-points) to 56 s (bands at 320 k-points) on 16 vCPUs, summing to 2.5 min.", "BoltzTraP2, band interpolation and Boltzmann transport, 3 runs (20 atoms): from 3 s (12 bands, 36 irreducible k-points) to 3 s (13 bands, 190 irreducible k-points) on 4 vCPUs (AMD EPYC), summing to 9 s.", "Together these used 41 vCPU-minutes."]}}